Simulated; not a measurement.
{"formula": "Ho", "space_group": "R-3m", "property": "magnetic moments under pressure", "method": {"name": "r²SCAN, from cells of slightly less and more volume with the shape and atoms relaxed, at 0 K", "program": "our DFT code", "known_error": "In our tests of r²SCAN on three strongly magnetic metals, the net moment's fall with pressure was within 12% of the measured one in two of them, but three times too small in YFe₂, and in 29 crystals whose d ln m/d ln V was 1 or more, another meta-GGA found no magnetic order in half, and typically differed by a factor of two in the rest; none of those tests used our PAW files with 4f in the core."}, "notes": ["The remaining notes are on the crystal's structure and ground state.", "Ho is calculated as trivalent, with its 4f electrons held in the core, so their moment and levels are left out. Its PAW file is pslibrary's, regenerated with an added f projector that was set by agreement with VASP.", "r²SCAN can give a metal moments that are too large, or that the real one lacks, and can choose the wrong order."], "structure": {"cell": {"a": 3.566, "c": 25.643}, "sites": [["Ho", "3a", 0, 0, 0], ["Ho", "6c", 0, 0, 0.2223]], "relaxed_in": "r²SCAN", "starting_structure": "a calculated one from the Materials Project"}, "values": {"log_moment_slope_with_log_volume": 0.85, "hydrostatic_bulk_modulus_GPa": 42.8}, "measured": ["Measured on Ho (P63/mmc): bulk modulus 40.2 GPa (CRC handbook value).", "Measured on Ho (P63/mmc): bulk modulus 39.7 GPa (measurement temperature between 1 and 300 K)."], "ground_state": {"method": "r²SCAN", "program": "our DFT code", "energy_above_hull_meV_per_atom": 0, "magnetic_order_without_4f_moments": "antiferromagnetic"}, "notes_on_the_results": {"notes": ["With 2% less and more volume (steps of 0.02 in ln V), and the shape and atoms relaxed, in the same magnetic order, the pressure changes by +0.88 and −0.83 GPa, which is a bulk modulus of 42.8 GPa. Each 1% of volume changes a by 0.33% and c by 0.35%.", "The integral of the spin density's size, which is 0.52 μB per atom, changes by −1.79% when squeezed and by +1.60% when stretched, so d ln m/d ln V is 0.85."]}, "run_times": {"this_property": ["Our DFT code, r²SCAN relaxation in a fixed cell, 5 runs (3 atoms, 2,700 k-points, spin-polarised): from 31 s (1 step) to 53 s (3 steps) on 16 vCPUs (AMD EPYC), summing to 3.5 min."]}}